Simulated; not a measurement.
{"film": "amorphous In–Ga–Zn oxide (In:Ga:Zn = 4:1:1)", "defect": "one added F", "series": "Added F atoms in amorphous In–Ga–Zn oxide (In:Ga:Zn = 4:1:1), from site to site", "method": "Plane-wave PAW DFT in our DFT code, at the one k-point (¼, ¼, ¼) and at the film's own fixed lattice. r²SCAN found the structures, with the middle of a smooth cutoff at 330 eV in the searches and then at 540 eV. HSE06, DD-PBE0 and HISS are single points at those structures, at 510 eV. DD-PBE0 has 1/ε∞ = 0.257 of exact exchange, by the film's calculated ε∞, and HISS is a double range-separated hybrid. An even number of electrons was relaxed without spin, and then tested for a lower magnetic state in r²SCAN, but not in the hybrids. \"HSE06, relaxed\" is no single point, but has each structure converged again in HSE06. At each charge DFT relaxed starting structures about the site. Where a first round of those gave a form of the wanted sort, with an even number of electrons, a learned potential proposed more. The lowest form of that sort was taken, which needn't be the lowest in the cell. Where hops were searched, it then settled, step by step, into any lower minimum that it reaches with its charge kept, either over less than 0.2 eV or, if that minimum is no hop away, by a way no higher than its lowest hop. The film wasn't annealed about it. Only the ion F⁻ was searched, between the film's atoms or in the place of an O that it pushes out. The first starts lay within about 3.5 Å of the chosen O, and were followed wherever they relaxed to. A formation energy has the Fermi level at the same method's conduction edge, counts F from ½F₂ at rest, and has Kumagai and Oba's correction for a charge's images. The edges are from a 2×2×2 mesh through Γ. Electrons that spread over more than a quarter of the atoms are the band's, and give no value. Atoms' charges and spins, lengths and harmonic wavenumbers are r²SCAN's, the last with all but the defect's own atoms held. A free energy adds the ideal gases, those atoms' modes and an O₂'s spin states, less the chosen O's three modes for each O of the film that those atoms include or replace, and no other change in the film's vibrations or edges. To see whether the glass itself had relaxed, each of r²SCAN's forms was undone and relaxed, which can miss a gain. A form one hop away wasn't, and may include one. It's the end of a hop that was recorded, and others may end lower. In, Ga and Zn count as bonded to O, F or N within 2.65, 2.35 and 2.5 Å, and to Cl within 0.35 more. Two anions are bonded within 2.1 Å, or 2.3 with Cl. A metal's count of O leaves out an added O₂. Its bond to O is broken or made if it passes that length by 0.15 Å on both sides. Coordinates are in Å from the middle of the defect's anions, or from the O that has most of a lone hole, as are a form's distances to the chosen site and to other forms. The film's change leaves out any atom that is added or taken out, with its bonds.", "film's_making": "The film is modelled by 7 cubic, periodic and stoichiometric cells of 174 atoms, with no surface and no hydrogen of their own. A learned potential cooled each from a melt, at 10 K/ps from 1,900 to 700 K, at no pressure. 1 more of this film's cells was dropped for beginning to crystallise. r²SCAN relaxed the cells to zero pressure, though a cube keeps a shear stress of about 1 GPa, and aged them: it put a vacancy (neutral, and +2) or a proton at each O, or a hydride beside each metal atom, relaxed, undid that and relaxed again, and kept any form that was over 0.04 eV lower with no O–O or metal–metal bond. A wider search can still find lower ones. A sputtered or ALD film isn't made so, and its structure may differ.", "known_errors": "At 30 sites of ten such defects in three compositions, r²SCAN's search was repeated with up to twice the starts and other random shakes. Of their 55 forms, 51 kept their energy within 0.05 eV. The other four differed by 0.3 to 0.5 eV (20 to 35% of r²SCAN's mean gap), two each way, so a search can miss a lower form. In cells four times as large, relaxed again in r²SCAN at the lower cutoff and with no new search, 55 formation energies moved by 0.13 eV, and 39 levels by 0.12 (root mean squares; both about 9% of that gap). Those of charged added O, of two holes and of two trapped electrons moved by up to 0.5. At the same structures, 16 r²SCAN levels differed in VASP by 0.04 eV, and 47 formation energies by 0.08 (root mean squares; 3 and 6% of that gap).", "lab_check": "No energy or level of this defect in an amorphous film was compared with a measurement, so those and their trends with composition are unchecked. In crystals, the enthalpies of making ZnF₂ and GaF₃ from their metals' oxides and F₂, with O₂ given off, were compared with measured ones, at 298 K and with r²SCAN's harmonic modes. HSE06's were 2.5% off (0.05 eV for each F; a root mean square), within our bar of 0.2 eV, r²SCAN's and DD-PBE0's 3%, and HISS's 6%. HSE06's gap of amorphous InGaZnO₄ is 21% under measured ones, and DD-PBE0's and HISS's are 8 to 9% over.", "cell": {"atoms": "In48 Ga12 Zn12 O102", "side_Å": 13.16, "film's_density_g/cm³": 6.37}, "site": "cell 1, site 140, an O that was chosen at random, apart from its cell's others", "cell's_gap_eV": {"r²SCAN": 1.07, "HSE06": 2.11, "DD-PBE0": 2.86, "HISS": 2.98, "HSE06, relaxed": 2.19}, "calculated_static_permittivity_in_the_correction": 14.0, "charges": [{"charge": "−1", "starting_structures": "45", "it_is": "a fluoride ion", "its_anions": [{"atom": "F", "its_metals_(and_how_many_O_each_has)": "In at 2.16 Å (5 O), In at 2.26 Å (5 O), In at 2.38 Å (5 O)", "Bader_charge_e": -0.81}], "from_the_chosen_site_Å": 6.18, "film's_change": {"furthest_move": "O by 1.25 Å", "move_over_0.5_Å": "2 O and 1 Zn", "bonds_broken": "1 In–O and 1 Zn–O", "bonds_made": "2 In–O and 1 Zn–O"}, "atoms_within_3.5_Å_xyz": "F 0.00 0.00 0.00; In -1.85 1.11 0.06; In 0.64 -1.19 -1.82; In 0.64 0.97 2.08; O -0.66 2.17 -1.37; O 0.40 -1.10 2.39; O 1.99 0.36 -1.82; O 1.86 -2.06 -0.35; Ga 1.77 -1.83 1.43; In 1.54 2.25 -1.16; O -1.29 1.72 2.07; O -2.71 -0.42 1.19; O 1.72 2.31 0.90; O -1.14 -2.29 -1.62; O 2.80 -0.29 1.76; Zn -2.27 -0.95 -2.42; O -0.63 -0.24 -3.42", "its_own_atoms'_wavenumbers_cm⁻¹": [382, 287, 189], "formation_energy_eV": {"r²SCAN": -2.84, "HSE06": -2.71, "DD-PBE0": -3.07, "HISS": -3.38, "HSE06, relaxed": -2.74}, "of_which_the_images'_correction_in_r²SCAN_eV": 0.08, "to_add_for_a_free_energy_eV": {"against": "1 bar of F₂", "100 °C": 0.33}}], "note_on_the_runs": "A run of rough relaxations has up to four, with the time of all and the steps of the longest.", "run_times": ["rough r²SCAN relaxations of a search, in our DFT code, 13 runs (174 to 175 atoms): 105 to 1,451 s each on 4 vCPUs (AMD EPYC, Intel Xeon).", "relaxations with a learned potential, and not DFT (175 atoms): 8 s on one shared H100.", "r²SCAN relaxation and single point, in our DFT code, 2 runs (174 to 175 atoms): 272 to 578 s each on 8 vCPUs (AMD EPYC, Intel Xeon).", "single points in HSE06, DD-PBE0, HISS, with the search for lower states, in our DFT code (175 atoms): 62 s on one H100.", "HSE06 relaxation and single point, in our DFT code (175 atoms): 27 s on one H100.", "r²SCAN force constants by finite differences, in our DFT code, 2 runs (174 to 175 atoms): 241 to 575 s each on 8 vCPUs (AMD EPYC, Intel Xeon).", "the molecule F₂ in each method, with its modes, in our DFT code (2 atoms): 210 s on 8 vCPUs (Intel Xeon).", "rough r²SCAN relaxations of a search, in our DFT code (174 atoms): 38 s on 8 vCPUs (AMD EPYC).", "r²SCAN relaxation and single point, in our DFT code (174 atoms): 14 s on one H200.", "single points in HSE06, DD-PBE0, HISS, with the search for lower states, in our DFT code (174 atoms): 53 s on one H200.", "HSE06 relaxation and single point, in our DFT code (174 atoms): 26 s on one H200.", "single points in r²SCAN, HSE06, DD-PBE0, HISS, with the search for lower states, in our DFT code (174 atoms): 149 s on one H200.", "single points in HSE06, with the search for lower states, in our DFT code (174 atoms): 40 s on one H200."]}